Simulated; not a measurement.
{"formula": "Mn2NiCuSb2", "space_group": "R3m", "property": "magnetic ground state among collinear orders", "method": {"name": "r²SCAN", "program": "dft", "known_error": "On metals of V to Ni other than oxides and halides in our tests, it told rightly whether a magnet has a net moment or is an antiferromagnet in 82 of 96, made strong magnets' net moments 14% too large on average, and gave moments to 13 of 22 that have no magnetic order. Its competing phases and elements may have used any of our builds. Put on one zero, their energies agreed within 0.13 meV per atom in nine of ten, but about one magnetic run in fifty ended in another state."}, "notes": ["The moments are spins alone, and a site's is that within a sphere whose radius is about 0.4 of its atom's shortest bond.", "A label such as Mn1 counts that element's sites, in the structure's order.", "The values with spin–orbit coupling rest on a further run, with no atom moved and the spins started along c. All the others leave it out.", "The polarisation is averaged over about 0.1 eV.", "In our tests r²SCAN made most magnetic metals' net moments too large, a few by over half. A weak moment can be several times too large, and even a large one may not be real.", "r²SCAN's large moments on Mn made several metals' volumes over 5% too large in our tests."], "caution": "Some of these results are doubtful; see the notes after them.", "structure": {"cell": {"a": 4.235, "c": 20.768}, "sites": [["Mn", "3a", 0, 0, 0], ["Mn", "3a", 0, 0, 0.4942], ["Ni", "3a", 0, 0, 0.1215], ["Cu", "3a", 0, 0, 0.6224], ["Sb", "3a", 0, 0, 0.2446], ["Sb", "3a", 0, 0, 0.7493]], "relaxed_in": "r²SCAN", "starting_structure": "a calculated one from the Materials Project"}, "values": {"magnetic_order": "ferromagnetic", "kind_of_order_is_decided_in_this_method": true, "net_moment_μB_per_formula_unit": 9.0, "magnetisation_T": 0.98, "site_moments_μB": {"Mn1": 4.09, "Mn2": 4.05, "Ni": 0.35, "Cu": 0.09}, "spin_polarisation_at_fermi_level_percent": 99, "whole_band_gap_of_the_insulating_spin_eV": 0.29, "with_spin_orbit": {"sizes_of_spin_moments_μB": {"Mn": 4.07, "Ni": 0.33}, "net_spin_moment_μB_per_formula_unit": 9.01}, "without_it_on_the_same_k_points": {"sizes_of_spin_moments_μB": {"Mn": 4.07, "Ni": 0.33}, "net_spin_moment_μB_per_formula_unit": 9.01}, "list_of_orders": [{"order": "parallel spins", "energy_meV_per_magnetic_atom": 0}, {"order": "spins opposed in none of the Mn1–Mn2 pairs at 4.14 Å and all at 4.34 Å", "energy_meV_per_magnetic_atom": 54}, {"order": "spins opposed in 1/6 of the Mn1–Mn2 pairs at 4.14 Å and 1/6 at 4.34 Å", "energy_meV_per_magnetic_atom": 62}, {"order": "spins opposed in half of the Mn1–Mn2 pairs at 4.14 Å and half at 4.34 Å", "energy_meV_per_magnetic_atom": 72}, {"order": "spins opposed in all of the Mn1–Mn2 pairs at 4.14 Å and none at 4.34 Å", "energy_meV_per_magnetic_atom": 73}]}, "ground_state": {"method": "r²SCAN", "program": "dft", "energy_above_hull_meV_per_atom": 2}, "notes_on_the_results": {"notes": ["By their coarse meshes of k-points, the list's energies can be several meV off.", "This is the lowest state found from 11 collinear starts. The list's distances and energies, per Mn, are from rougher runs with fewer k-points, on the structure relaxed from parallel spins. With the two compared states relaxed and with the full k-points, the best other state of short period (spins opposed in 2/3 of the pairs at 4.14 Å and 2/3 at 4.34 Å) lies 89 meV per Mn higher. An order that turns over less often, as with two layers up and two down, or unevenly, as with one spin in four, lies closer to parallel spins, at +54 meV per Mn in the rougher runs, but isn't counted as the best other state. At least one more order whose period is longer than the shortest in its direction lies closer too, and isn't counted either. The list leaves out further states, from +96 up.", "It is a half-metal, with its gap in the minority spin."]}}